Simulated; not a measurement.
{"formula": "Tl2HfI2Cl4", "space_group": "C2/m", "property": "refractive index and optical absorption", "method": {"name": "r²SCAN+rVV10 by independent particles, moved to HSE06's gap, without excitons, local fields, phonons or spin–orbit coupling", "program": "dft", "known_error": "In our tests on 54 crystals with direct gaps over 1.2 eV, it missed the refractive index measured below the gap by 3% on average, while Abbe numbers were about a quarter too high, and absorption near the edge was often only half the measured."}, "notes": ["The onsets share the error of HSE06's gap. In our tests on ten halides of Tl or Pb, HSE06 without spin–orbit coupling missed the measured gap by 0.3 eV on average, either way.", "In our tests on five halides of Tl or Pb, HSE06's gap with the coupling was 0.4 to 1.0 eV narrower than the measured one.", "Coordinates of k are in the reciprocal axes of the conventional cell.", "The remaining notes are on the crystal's structure and ground state.", "The gap of a halide in r²SCAN+rVV10 is typically 25 to 35% too narrow, by our tests.", "With spin–orbit coupling a gap in r²SCAN+rVV10 is usually too narrow, so it needn't be nearer the real one than the gap without."], "caution": "Some of these results are doubtful; see the notes after them.", "values": {"refractive_index_at_long_wavelengths": 2.14, "electronic_permittivity": 4.59, "refractive_index_at_589_nm": 2.24, "refractive_index_at_589_nm_by_polarisation": {"at 18° from a": 2.21, "along b": 2.24, "at 15° from c": 2.27}, "birefringence_at_long_wavelengths": 0.048, "birefringence_at_589_nm": 0.06, "abbe_number": 16, "onset_of_direct_absorption_at_1_per_μm_eV": 3.88, "onset_above_band_gap_eV": 0.14, "onset_of_direct_absorption_at_10_per_μm_eV": 3.99, "direct_absorption_at_589_nm_per_μm": 0, "efficiency_of_an_ideal_solar_cell_0.5_μm_thick_by_direct_absorption_percent": 0.1}, "structure": {"cell": {"a": 13.267, "b": 7.083, "c": 7.212, "beta": 123.44}, "sites": [["Tl", "4i", 0.249, 0, 0.8022], ["Hf", "2a", 0, 0, 0], ["I", "4i", 0.2562, 0, 0.3213], ["Cl", "8j", 0.0267, 0.2418, 0.7908]], "relaxed_in": "r²SCAN+rVV10", "starting_structure": "a calculated one from the Alexandria database"}, "ground_state": {"method": "r²SCAN+rVV10", "program": "dft", "energy_above_hull_meV_per_atom": 9, "magnetic_order": "none"}, "notes_on_the_results": {"notes": ["Every transition is moved up by 0.57 eV, which makes the least direct gap 3.88 eV, as in HSE06. The band gap in HSE06 is 3.74 eV, and without phonons nothing is absorbed between the two.", "The transition across r²SCAN+rVV10's least direct gap, at the zone-boundary point k = (1, 0, −0.5), is allowed: its Kane energy 2|p|²/m is 2.31 eV, as a mean over polarisations.", "The polarisations' onsets lie close together: their spread, from where one reaches 1 per μm to where all do, is 0.05 eV.", "Up to 11 eV, the mean ε₂, smoothed by 0.1 eV, has peaks of 4.2 at 4.4 eV, 6.9 at 5.7 eV, 7.6 at 6.5 eV and 3.8 at 9.6 eV.", "Spin–orbit coupling, which is left out, narrows the least direct gap by 0.22 eV, and may move the onsets by as much."]}, "run_times": {"this_property": ["HSE06 single point with band energies (9 atoms, 3×3×3 k-mesh, bands at 7 k-points): 18 s on 16 vCPUs (Intel Xeon).", "r²SCAN+rVV10 single point with independent-particle optics (9 atoms, 72 k-points, 36-point k-mesh for the optics, 112 bands, k·p interpolation between the k-points): 64 s on 4 vCPUs (Intel Xeon).", "r²SCAN+rVV10 single point with independent-particle optics (9 atoms, 72 k-points, 1 k-point for the optics, 26 empty bands): 39 s on 4 vCPUs (Intel Xeon).", "Together these used 12 vCPU-minutes."]}}